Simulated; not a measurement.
{"formula": "RbBaAsSe4", "space_group": "P2_1/m", "property": "band gap", "method": {"name": "HSE06, without phonons or spin–orbit coupling, but for the values that name the coupling", "program": "dft", "known_error": "In our tests on 150 semiconductors to which it gave 1 to 4 eV, HSE06 missed the measured gap by 0.3 eV on average, and was up to about 1 eV too narrow in ionic ones."}, "notes": ["Coordinates of k are in the reciprocal axes of the conventional cell."], "structure": {"cell": {"a": 6.973, "b": 7.145, "c": 9.614, "beta": 108.6}, "sites": [["Rb", "2e", 0.1997, 0.25, 0.4186], ["Ba", "2e", 0.2822, 0.25, 0.9608], ["As", "2e", 0.6848, 0.25, 0.7867], ["Se", "2e", 0.8448, 0.25, 0.0418], ["Se", "2e", 0.9076, 0.25, 0.6545], ["Se", "4f", 0.4763, 0.5094, 0.7361]], "relaxed_in": "r²SCAN+rVV10", "starting_structure": "a calculated one from the Alexandria database"}, "values": {"band_gap_eV": 1.79, "gap_type": "direct", "valence_top_at": "zone-boundary point k = (0.5, 0, 0)", "conduction_bottom_at": "zone-boundary point k = (0.5, 0, 0)", "least_direct_gap_eV": 1.79, "band_gap_with_spin_orbit_eV": 1.79}, "ground_state": {"method": "r²SCAN+rVV10", "program": "dft", "energy_above_hull_meV_per_atom": 0, "band_gap_eV": 1.17, "magnetic_order": "none"}, "notes_on_the_results": {"notes": ["Spin–orbit coupling doesn't change the gap in r²SCAN on this structure, and so is taken not to change HSE06's."]}, "run_times": {"this_property": ["HSE06 single point with band energies (14 atoms, 36 k-points, bands at 4 k-points): 44 s on 32 vCPUs (Intel Xeon).", "r²SCAN single point (14 atoms, 24 k-points): 11 s on 4 vCPUs (AMD EPYC).", "r²SCAN single point (14 atoms, 90 k-points): 5 s on 16 vCPUs (AMD EPYC).", "r²SCAN single point with band energies (14 atoms, 24 k-points, bands at 76 k-points): 19 s on 16 vCPUs (Intel Xeon).", "r²SCAN single point with band energies (14 atoms, 24 k-points, bands at 17 k-points): 39 s on 4 vCPUs (Intel Xeon).", "r²SCAN+SOC single point with band energies (14 atoms, 24 k-points, with a search for the band edges over many further k-points): 29 s on 16 vCPUs (Intel Xeon).", "Together these used 41 vCPU-minutes.", "Of these, the runs added for a study of the band edges with spin–orbit coupling (methods run: r²SCAN, r²SCAN+SOC) used 17 vCPU-minutes.", "A calculation may also rest on runs that weren't added for it."]}}